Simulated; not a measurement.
{"formula": "RbCu3S2", "space_group": "C2/m", "property": "elastic stiffness", "method": {"name": "r²SCAN, from the stresses under strains of about 1% with the atoms relaxed, at 0 K", "program": "dft", "known_error": "In our tests of r²SCAN on semiconductors and insulators without moments, the bulk modulus was typically 6% from the measured one (167 crystals), and the shear modulus 4%, mostly too high (57)."}, "notes": ["The constants are the independent ones, in Voigt's notation, with x along a and y in the plane of a and b.", "The first three moduli are a polycrystal's, as Hill's means of Reuss's and Voigt's bounds, and they give the sound speeds and the Debye temperature. The hydrostatic bulk modulus is a single crystal's, in the limit of zero pressure. The minimum conductivity is Cahill's estimate of what vibrations alone would carry in the same solid fully disordered, at high temperature, and isn't the crystal's.", "An elastically stable crystal can still have unstable vibrations.", "The remaining notes are on the crystal's structure and ground state.", "A real form can lie above another if it is made at high pressure or temperature. DFT can also misrank two forms, as r²SCAN puts rutile above anatase, and hcp Co above bcc.", "r²SCAN puts Cu's and Ag's filled d levels too high, so such a compound's gap is typically 0.6 to 1.1 eV too narrow, and can close."], "structure": {"cell": {"a": 14.586, "b": 3.889, "c": 8.481, "beta": 111.84}, "sites": [["Rb", "4i", 0.1352, 0, 0.0428], ["Cu", "4i", 0.0645, 0, 0.4123], ["Cu", "4i", 0.3098, 0, 0.576], ["Cu", "4i", 0.4077, 0, 0.367], ["S", "4i", 0.1903, 0, 0.6791], ["S", "4i", 0.4749, 0, 0.75]], "relaxed_in": "r²SCAN", "starting_structure": "a calculated one from the Materials Project"}, "values": {"bulk_modulus_GPa": 48.9, "shear_modulus_GPa": 21.7, "young_modulus_GPa": 56.8, "poisson_ratio": 0.31, "elastically_stable": true, "elastic_constants_GPa": {"C11": 107, "C12": 27.0, "C13": 28.7, "C22": 97.4, "C23": 29.0, "C33": 72.1, "C44": 21.1, "C55": 21.0, "C66": 15.3, "C15": -6.0, "C25": 4.8, "C35": 5.2, "C46": 8.2}, "density_g_per_cm3": 5.06, "hydrostatic_bulk_modulus_GPa": 48.2, "bulk_modulus_bounds_GPa": [48.2, 49.6], "shear_modulus_bounds_GPa": [19.2, 24.3], "universal_anisotropy_index": 1.4, "bulk_over_shear_modulus": 2.25, "young_moduli_along_x_y_z_GPa": [89.3, 82.4, 57.8], "linear_compressibilities_along_x_y_z_per_TPa": [5.11, 6.12, 9.54], "longitudinal_sound_speed_km_per_s": 3.92, "transverse_sound_speed_km_per_s": 2.07, "mean_sound_speed_km_per_s": 2.32, "debye_temperature_K": 260, "minimum_lattice_thermal_conductivity_W_per_m_K": 0.64}, "ground_state": {"method": "r²SCAN", "program": "dft", "energy_above_hull_meV_per_atom": 39, "magnetic_order": "none"}, "notes_on_the_results": {"notes": ["The remaining notes are on the crystal's structure and ground state.", "The crystal lies 39 meV per atom above another structure of this formula, one built by analogy with a form of CsCu₃S₂, in space group P-3m1."]}, "run_times": {"this_property": ["r²SCAN relaxation in a fixed cell for the elastic constants, 9 runs (12 atoms, 240 k-points): from 20 s to 38 s (both of those: 5 steps) on 16 vCPUs (AMD EPYC), summing to 3.9 min.", "r²SCAN single point for the elastic constants (12 atoms, 240 k-points): 9 s on 16 vCPUs (AMD EPYC).", "Together these used 64 vCPU-minutes."]}}